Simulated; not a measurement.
{"material": "amorphous Zn₆₄In₂₆Mg₁₀ oxide", "family": "amorphous oxide semiconductors", "design": {"base": "Zn", "second": "In", "second_percent": 26, "third": "Mg", "third_percent": 10, "fourth": null, "fourth_percent": 0}, "nominal_atomic_percent": {"In": 12.21, "Mg": 4.69, "O": 53.05, "Zn": 30.05}, "method": "One cell of this glass, which learned potentials quenched from the melt and DFT then relaxed. One cell's values scatter about the glass's. Springs kept the hot anions from pairing. So fast a quench leaves more disorder than a real glass has, and the composition may really crystallise or unmix. VASP then calculated the cells in r²SCAN+rVV10 at one k-point, without spin. A cell counts as relaxed if no force is over 0.15 eV/Å. A learned potential proposes how the ions follow a strain or a field, and directions in which it slides are pinned. That can leave one cell's modulus a fifth too high. The moduli are Voigt's averages, an upper bound. Neighbours are counted within 1.32 times the cation's usual distance to its three nearest anions, and their means are over the cations. The mean bond length averages each kind of bond's median. The formation energy is from the elements' crystals and molecules, whose runs had their own cutoff and k-meshes, with no correction. The electrons' responses are plain r²SCAN's. ε∞ is from our DFT code, by perturbation theory on a 3×3×3 mesh, with the cells as VASP had relaxed them. The ions' part of κ is VASP's, with Born charges from a finite field at one k-point. The spectrum is VASP's, of independent electrons on a 3×3×3 mesh, with the empty bands raised by HSE06's shift. Tauc's line is fitted where α is 30,000 to 200,000 per cm, and no gap is given where it ends well below the cells' lowest transitions. The index is at 633 nm, from our DFT code's ε∞, with that spectrum's dispersion.", "check_against_measurements": {"summary": "Against measurements on dense films and bulk glasses of oxides and oxynitrides, this method's mean error, and its root-mean-square error in a change, were: density 1% low and 5% (45 cases); Young's modulus 18% low and 21% (29 cases); index 1% high and 3% (34 cases); dielectric constant κ 3% low and 37% (76 cases); Tauc gap 13% low and 23% (31 cases, and 1 with no value). Over amorphous materials of all sorts, they were 1% high and 2% for 50 bond lengths, and 1% high and 13% for 53 coordination numbers. No formation energy or thermal conductivity was compared. Those cases had ε∞ from VASP's finite field at one k-point, so the index and κ with our DFT code's ε∞ haven't been compared with measurements.", "properties": {"density": {"bar": "met", "least_change_taken_as_resolved": "12%"}, "Young's modulus": {"bar": "missed, with an error in a change of 21% (23% among films), against a bar of 11% and 64% for predicting no change", "least_change_taken_as_resolved": "26%"}, "refractive index": {"bar": "missed, with an error in a change of 4.1% among films, against a bar of 3.5% and 19% for predicting no change", "least_change_taken_as_resolved": "7%"}, "dielectric constant κ": {"bar": "missed, with an error in a change of 37% (45% among films), against a bar of 15% and 90% for predicting no change", "least_change_taken_as_resolved": "57%"}, "mean bond length": {"bar": "missed, with an error in a change of 2.7% among films, against a bar of 2% and 22% for predicting no change", "least_change_taken_as_resolved": "4%"}, "mean coordination number": {"bar": "missed, with an error in a change of 13% (15% among films), against a bar of 10% and 69% for predicting no change", "least_change_taken_as_resolved": "17%"}}}, "atoms_in_the_cell": {"In": 12, "Mg": 5, "O": 52, "Zn": 29}, "density_g_per_cm3": 5.681, "youngs_modulus_gpa": 96.935, "mean_coordination": 4.478, "mean_bond_length_angstrom": 2.031, "formation_energy_ev_per_atom": -1.726, "static_dielectric_constant": 12.673, "refractive_index": 2.154, "bulk_modulus_gpa": 104.258, "shear_modulus_gpa": 36.034, "electronic_dielectric_constant": 4.273, "hse06_gap_between_levels_at_gamma_ev": 2.233, "failures": [], "structure_from_the_learned_potential": {"cubic_cell_side_angstrom": 10.747, "positions_angstrom": {"In": [[0.692, 0.474, 4.968], [5.117, 8.833, 10.725], [2.468, 2.835, 1.418], [6.723, 3.403, 1.36], [7.988, 3.515, 8.474], [5.372, 0.584, 2.092], [2.009, 7.89, 5.092], [3.784, 5.224, 10.634], [8.891, 0.428, 2.914], [9.885, 8.293, 0.347], [1.827, 8.086, 9.606], [10.159, 8.177, 7.179]], "Mg": [[7.422, 8.512, 1.972], [5.935, 1.69, 6.185], [8.607, 2.515, 5.586], [2.596, 5.735, 7.194], [1.808, 9.844, 2.222]], "O": [[7.063, 2.428, 10.112], [8.063, 8.409, 6.98], [1.117, 8.762, 0.728], [3.981, 5.202, 8.512], [2.664, 9.778, 8.659], [5.722, 5.128, 0.625], [8.389, 4.755, 1.071], [4.081, 4.041, 5.023], [7.92, 7.894, 10.495], [4.76, 1.785, 7.749], [7.628, 0.737, 5.93], [3.395, 7.321, 0.069], [1.23, 6.827, 8.082], [9.709, 4.518, 4.168], [5.306, 9.373, 5.902], [7.513, 10.744, 8.897], [0.242, 6.271, 0.115], [10.521, 8.934, 9.091], [0.102, 10.101, 3.29], [9.455, 10.71, 0.873], [0.29, 2.969, 1.472], [9.945, 4.007, 9.399], [2.65, 5.0, 1.885], [7.967, 9.443, 3.71], [4.506, 6.651, 3.856], [7.259, 5.478, 8.759], [4.592, 0.168, 10.511], [10.674, 7.706, 5.202], [1.823, 2.3, 4.169], [3.847, 10.021, 2.756], [5.469, 8.195, 8.76], [9.675, 5.972, 7.1], [2.316, 9.993, 5.396], [4.562, 2.555, 1.973], [7.042, 3.382, 6.408], [5.684, 7.711, 1.696], [1.998, 0.791, 1.173], [9.453, 2.349, 7.391], [6.143, 6.158, 6.27], [2.1, 7.846, 3.02], [9.068, 7.369, 2.289], [9.818, 1.706, 4.288], [10.461, 10.389, 6.709], [3.057, 3.294, 10.24], [5.177, 1.147, 4.416], [6.796, 4.677, 3.357], [0.987, 1.286, 9.402], [1.882, 3.686, 7.456], [1.779, 5.55, 5.264], [7.316, 1.609, 2.186], [3.411, 7.472, 6.561], [6.65, 10.04, 1.02]], "Zn": [[8.615, 5.481, 2.892], [10.566, 5.661, 5.396], [2.794, 0.624, 10.066], [7.242, 9.651, 5.546], [4.067, 2.559, 3.861], [2.184, 3.494, 5.623], [1.611, 6.77, 1.474], [0.372, 2.81, 8.342], [7.451, 6.001, 10.615], [4.043, 8.126, 2.679], [3.616, 3.172, 8.352], [5.086, 7.498, 5.472], [5.691, 5.936, 2.454], [7.819, 0.585, 0.024], [0.821, 10.507, 8.275], [10.231, 4.462, 0.538], [4.061, 10.397, 4.75], [0.069, 3.147, 3.393], [9.785, 8.484, 3.695], [5.506, 6.252, 8.176], [0.188, 1.122, 0.479], [10.683, 5.644, 8.819], [4.103, 9.113, 7.514], [5.768, 1.108, 9.205], [3.097, 5.323, 3.775], [7.856, 6.357, 6.975], [8.773, 0.477, 7.475], [7.392, 8.808, 8.788], [6.032, 4.535, 5.192]]}}, "structure_relaxed_by_dft": {"cubic_cell_side_angstrom": 10.731, "positions_angstrom": {"In": [[0.695, 0.477, 4.962], [5.139, 8.824, 10.71], [2.459, 2.833, 1.413], [6.702, 3.4, 1.36], [7.979, 3.511, 8.461], [5.356, 0.581, 2.076], [2.024, 7.874, 5.086], [3.768, 5.237, 10.627], [8.878, 0.428, 2.918], [9.858, 8.314, 0.339], [1.833, 8.084, 9.605], [10.157, 8.163, 7.169]], "Mg": [[7.415, 8.504, 1.986], [5.915, 1.67, 6.17], [8.593, 2.509, 5.58], [2.592, 5.729, 7.197], [1.805, 9.826, 2.221]], "O": [[7.046, 2.428, 10.094], [8.065, 8.391, 6.958], [1.111, 8.763, 0.726], [3.978, 5.198, 8.507], [2.661, 9.773, 8.65], [5.7, 5.118, 0.63], [8.365, 4.745, 1.067], [4.073, 4.027, 5.023], [7.903, 7.891, 10.469], [4.724, 1.763, 7.726], [7.618, 0.738, 5.907], [3.407, 7.333, 0.088], [1.233, 6.839, 8.069], [9.707, 4.525, 4.152], [5.301, 9.369, 5.892], [7.495, 0.005, 8.876], [0.235, 6.261, 0.103], [10.493, 8.936, 9.075], [0.102, 10.095, 3.284], [9.439, 10.665, 0.872], [0.286, 2.955, 1.466], [9.921, 3.998, 9.385], [2.626, 4.99, 1.89], [7.965, 9.422, 3.706], [4.48, 6.65, 3.849], [7.247, 5.467, 8.746], [4.596, 0.175, 10.504], [10.673, 7.694, 5.199], [1.833, 2.294, 4.168], [3.84, 9.984, 2.727], [5.464, 8.188, 8.746], [9.671, 5.96, 7.098], [2.313, 9.973, 5.387], [4.552, 2.557, 1.964], [7.023, 3.36, 6.414], [5.692, 7.693, 1.694], [2.004, 0.791, 1.185], [9.445, 2.343, 7.376], [6.144, 6.152, 6.253], [2.069, 7.834, 3.015], [9.065, 7.367, 2.265], [9.808, 1.711, 4.286], [10.457, 10.367, 6.689], [3.025, 3.319, 10.225], [5.176, 1.137, 4.388], [6.792, 4.655, 3.36], [0.987, 1.284, 9.4], [1.878, 3.701, 7.459], [1.789, 5.543, 5.268], [7.316, 1.61, 2.171], [3.417, 7.455, 6.559], [6.653, 10.027, 1.028]], "Zn": [[8.606, 5.48, 2.882], [10.566, 5.648, 5.397], [2.789, 0.603, 10.058], [7.24, 9.626, 5.539], [4.037, 2.541, 3.855], [2.183, 3.491, 5.628], [1.559, 6.751, 1.488], [0.376, 2.807, 8.337], [7.427, 6.004, 10.604], [4.004, 8.075, 2.605], [3.614, 3.17, 8.355], [5.09, 7.493, 5.459], [5.688, 5.927, 2.469], [7.811, 0.6, 0.028], [0.817, 10.502, 8.262], [10.203, 4.445, 0.536], [4.056, 10.368, 4.719], [0.07, 3.144, 3.384], [9.793, 8.46, 3.687], [5.499, 6.25, 8.159], [0.188, 1.098, 0.487], [10.667, 5.645, 8.819], [4.101, 9.107, 7.5], [5.757, 1.101, 9.181], [3.089, 5.306, 3.775], [7.853, 6.341, 6.97], [8.767, 0.469, 7.457], [7.391, 8.797, 8.76], [6.02, 4.519, 5.196]]}}, "run_times": ["r²SCAN response to a field in our DFT code, 4 runs (98 to 100 atoms): 27 to 34 s each on one H100."]}